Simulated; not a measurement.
{"formula": "Ag3CrF7", "space_group": "Cmmm", "property": "Bader charges", "method": {"name": "r²SCAN+U (U = 1 eV on Cr), with Bader's analysis of the density", "program": "our DFT code", "known_error": "In our tests on over 100 crystals, our DFT code's and VASP's mean charges of an element differed by 0.01 e in the median, and by about 0.3 e at most, in perchlorates, where our DFT code's match a calculation with all the electrons."}, "notes": ["Sites are numbered by element in the order of the structure's list, and are given only where an element's atoms differ by 0.05 e or more.", "A Bader charge is not an oxidation state: in a salt it's usually smaller, and in an alloy it also counts how the atoms share the space.", "Our own script averages the atoms' charges, and gives any maximum of the density on a bond between two like atoms of a non-metal or metalloid to those atoms.", "Electrons between the atoms, as in an electride, count as an atom's unless the density has a maximum there.", "The remaining notes are on the crystal's structure and ground state.", "r²SCAN+U can choose the wrong magnetic order, or give one to a crystal that really has none."], "caution": "The crystal's structure or ground state is in some doubt; see the notes after the results.", "structure": {"cell": {"a": 7.428, "b": 10.723, "c": 3.857}, "sites": [["Ag", "2a", 0, 0, 0], ["Ag", "4f", 0.25, 0.25, 0.5], ["Cr", "2b", 0.5, 0, 0], ["F", "2c", 0.5, 0, 0.5], ["F", "4j", 0, 0.1434, 0.5], ["F", "8p", 0.1831, 0.3769, 0]], "relaxed_in": "r²SCAN+U (U = 1 eV on Cr)", "starting_structure": "a guess, made by putting other elements into another crystal's structure, and relaxing or resizing it with learned potentials"}, "values": {"mean_charges_e": {"Ag": 0.98, "Cr": 2.08, "F": -0.72}, "charges_of_unlike_sites_e": {"Ag1": 0.86, "Ag2": 1.04, "F1": -0.74, "F2": -0.68, "F3": -0.73}, "mean_basin_volumes_Å3": {"Ag": 17.9, "Cr": 7.4, "F": 13.2}}, "ground_state": {"method": "r²SCAN+U", "program": "our DFT code", "energy_above_hull_meV_per_atom": 0, "magnetic_order": "ferrimagnetic"}, "notes_on_the_results": {"notes": ["The remaining notes are on the crystal's structure and ground state.", "The ground state's Fermi level lies about 0.4 eV below a gap of about 1.6 eV, with 1 hole between them for every 11 atoms.", "The crystal comes out as a metal with its U, which suits insulators: a U favours moments, and an order of charges or orbitals that would open a gap can be missed."]}, "run_times": {"this_property": ["Our DFT code, r²SCAN+U single point with Bader charges (11 atoms, 600 k-points, spin-polarised): 27 s on 16 vCPUs (AMD EPYC)."]}}